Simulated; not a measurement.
{"formula": "LaCu2Ga2", "space_group": "I4/mmm", "property": "electric field gradients and quadrupole couplings", "method": {"name": "r²SCAN", "program": "dft", "known_error": "In our tests on 74 crystals, 83 quadrupole couplings of various elements lay typically 10% from the measured ones, and within 25% four times in five, though small ones can be far off."}, "notes": ["The gradients are for atoms at rest. Vzz is the tensor's principal value of largest size. A coupling is the size of eQVzz/h, for the isotope's tabulated quadrupole moment Q (Stone, IAEA, INDC(NDS)-0833, 2021)."], "caution": "Some of these results are doubtful; see the notes after them.", "values": {"sites": {"La": {"Vzz_1e21_V_per_m2": 7.35, "asymmetry": 0.0, "isotope": "139La", "quadrupole_coupling_size_MHz": 36.6, "highest_NQR_line_MHz": 7.85}, "Cu": {"Vzz_1e21_V_per_m2": -1.23, "asymmetry": 0.0, "Vzz_axis": "along c (towards a neighbouring Cu)", "isotope": "63Cu", "quadrupole_coupling_size_MHz": 6.52, "highest_NQR_line_MHz": 3.26}, "Ga": {"Vzz_1e21_V_per_m2": -5.56, "asymmetry": 0.0, "isotope": "69Ga", "quadrupole_coupling_size_MHz": 23.0, "highest_NQR_line_MHz": 11.5}}}, "structure": {"cell": {"a": 4.199, "c": 10.411}, "sites": [["La", "2a", 0, 0, 0], ["Cu", "4e", 0, 0, 0.3801], ["Ga", "4d", 0, 0.5, 0.25]], "relaxed_in": "r²SCAN", "starting_structure": "a calculated one from the Alexandria database"}, "ground_state": {"method": "r²SCAN", "program": "dft", "energy_above_hull_meV_per_atom": 49, "magnetic_order": "none"}, "notes_on_the_results": {"notes": ["By Löwdin's projections, Cu's d orbitals hold 9.68 electrons, and dxy + dx²−y² − (dxz + dyz)/2 − dz² is −0.04, with z along the axis of Vzz. These counts move charge from anions to cations, so they compare only between sites with like neighbours, and to about 0.03 electron. A positive imbalance makes Vzz more positive, but uneven p orbitals, which aren't counted, often outweigh it.", "At La and Ga, a coarser mesh of k-points may change the gradient by up to a quarter, or by 0.04 × 10²¹ V/m² where it is small.", "The remaining notes are on the crystal's structure and ground state.", "Another structure of this formula, one from Alexandria in space group P4/nmm, lies 35 meV per atom below the crystal."]}, "run_times": {"this_property": ["r²SCAN single point with electric field gradients, 2 runs (5 atoms): 18 s (2,025 k-points) and 37 s (4,608 k-points) on 4 vCPUs (AMD EPYC).", "r²SCAN single point (5 atoms, 972 k-points): 15 s on 4 vCPUs (AMD EPYC).", "Together these used 4.7 vCPU-minutes."]}}